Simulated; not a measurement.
{"formula": "Cs2PtH6", "space_group": "Fm-3m", "property": "relaxed structure and formation energy", "method": {"name": "r²SCAN", "program": "dft", "known_error": "On compounds other than oxides and halides in our tests, it missed measured formation enthalpies by 0.06 eV per atom and volumes by 1.6% on average. Its competing phases and elements may have used one too. Put on one zero, their energies agreed within 0.13 meV per atom in nine of ten, but about one magnetic run in fifty ended in another state."}, "notes": ["A learned potential took the relaxation's first steps, and DFT finished it. No distortion of lower symmetry was looked for, except any that an order of spins or orbitals brings, so the crystal may be unstable against one.", "The values with spin–orbit coupling rest on a further run, with no atom moved. All the others leave it out.", "The hull is built from a list of measured and predicted phases of these elements, in the same method. Most of those were relaxed by a learned potential and then loosely by DFT, which in a few left the potential's cell as it was.", "In our tests the cohesive energies of 22 transition metals missed by 0.4 eV per atom on average, and a compound carries its elements' errors in proportion.", "The formation energy leaves out zero-point energy, which matters with so much hydrogen.", "The formation energy is relative to bcc Cs, fcc Pt and H₂ molecules.", "Our list of phases has no other structure of this formula, so none was compared.", "The gap in r²SCAN is typically 20 to 30% too narrow, by our tests.", "With spin–orbit coupling a gap in r²SCAN is usually too narrow, so it needn't be nearer the real one than the gap without."], "structure": {"cell": {"a": 8.978}, "sites": [["Cs", "8c", 0.25, 0.25, 0.25], ["Pt", "4a", 0, 0, 0], ["H", "24e", 0.1828, 0, 0]], "relaxed_in": "r²SCAN", "before_relaxation": {"source": "a calculated one from the Materials Project", "space_group": "Fm-3m", "cell": {"a": 8.972}, "sites": [["Cs", "8c", 0.25, 0.25, 0.25], ["Pt", "4a", 0, 0, 0], ["H", "24e", 0.1831, 0, 0]]}}, "values": {"formation_energy_eV_per_atom": -0.476, "energy_above_hull_meV_per_atom": 0, "cohesive_energy_eV_per_atom": 2.82, "band_gap_eV": 4.25, "gap_is_direct": true, "least_direct_gap_eV": 4.25, "density_g_per_cm3": 4.29, "volume_Å3_per_atom": 20.1, "magnetic_order": "none", "formation_energy_with_spin_orbit_eV_per_atom": -0.479, "band_gap_with_spin_orbit_eV": 4.12, "least_direct_gap_with_spin_orbit_eV": 4.12, "dimensions_of_bonding": 3, "is_polar": false, "nearest_neighbours_Å": {"Pt–H": 1.64, "Cs–H": 3.23}, "neighbours": {"Cs": "12 H at 3.23 Å", "Pt": "6 H at 1.64 Å [PtH₆ octahedron]", "H": "1 Pt at 1.64 Å and 4 Cs at 3.23 Å"}, "shortest_distances_of_other_pairs_Å": {"Cs–Pt": 3.89}, "lowest_mixture_of_other_formulas": [{"formula": "Cs2PtH4", "space_group": "P4_2/mnm", "share_of_atoms": 0.778, "formation_energy_eV_per_atom": -0.487, "structure_is_from": "the Materials Project"}, {"formula": "H2", "share_of_atoms": 0.222}], "energy_above_that_mixture_meV_per_atom": -97}, "notes_on_the_results": {"notes": ["The relaxed crystal is itself among the listed phases, one from the Materials Project, and the Materials Project or the COD lists a sample in its space group.", "No moments survive from a start with parallel spins.", "The band gap is direct, at X."]}, "run_times": {"relaxation_and_ground_state": ["r²SCAN single point, 3 runs (9 atoms): from 3 s (4×4×4 k-mesh, spin-polarised) to 6 s (6×6×6 k-mesh) on 4 vCPUs, summing to 12 s.", "r²SCAN relaxation (9 atoms, 4×4×4 k-mesh, 5 steps): 8 s on 4 vCPUs (Intel Xeon 6975P-C).", "r²SCAN single point with band energies, 3 runs (9 atoms, 4×4×4 k-mesh): from 4 s (bands at 12 k-points) to 8 s (bands at 15 k-points) on 4 vCPUs, summing to 18 s.", "r²SCAN+SOC single point with band energies (9 atoms, 3×3×3 k-mesh, bands at 8 k-points): 7 s on 4 vCPUs (Intel Xeon 6975P-C).", "r²SCAN+SOC single point with band energies (9 atoms, 3×3×3 k-mesh, with a search for the band edges over many further k-points): 3 s on one H100 GPU.", "Together these used 3.0 vCPU-minutes and 3 s of an H100."]}}